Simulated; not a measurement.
{"title": "Ca in place of Ga, by its depth in H-covered GaN(000-1)", "sort": "surface segregation", "process": "epitaxy on GaN from the vapour, or its doping, pretreatment or contamination", "equation": "Ca (deep) + Ga (shallow) → Ca (shallow) + Ga (deep)", "surface": "H-covered GaN(000-1): the face that ends in N. Three top atoms in four bear H.", "series": [{"series": "surface segregation, as the dopant changes (its sublattice: cation sites; crystal: GaN; face: (000-1); cover: H; with one top atom in four uncovered)", "what_changes": "the dopant", "here": "Ca"}, {"series": "surface segregation, as the face changes (dopant: Ca; its sublattice: cation sites; crystal: GaN; cover: H)", "what_changes": "the face", "here": "(000-1), with one top atom in four uncovered"}], "method": {"slab": "The slab has 10 atomic layers, and was built at the bulk's r²SCAN+rVV10 lattice constants. Its lowest two layers are held, as is the underside's ending of H on three dangling bonds in four and NH₃ on the fourth. The top's reconstruction and cover were chosen, and weren't tested against others. The dopant was relaxed from the lattice's sites. No other form, such as an interstitial, was searched for. For this record DFT relaxed all but the 45 held atoms of the slab's 150 (CaGa₅₉N₆₃H₂₇), in a periodic cell of 11.01 by 11.01 Å at 120° (1.05 nm²) that is 27.5 Å high.", "dft": "Plane-wave PAW DFT in our DFT code, with a cutoff of 510 eV (around which the plane waves fade out), a 2×2 mesh of k-points shifted from Γ by 0.5 and 0.5 of a step, Gaussian smearing of 0.02 eV and a dipole correction. Structures were converged on r²SCAN+rVV10's own forces, to 0.03 eV/Å unless a doubt says otherwise, by our optimiser, in which a learned potential only chooses the next point. Each energy is then a single point with a search for lower electronic states, magnetic ones included. The values in HSE06-D3(BJ), rev-vdW-DF2 and RPBE are such single points on r²SCAN+rVV10's structures, and not those methods' own minima or saddles. RPBE has no dispersion term, so can put a state that dispersion binds, as it does a large adsorbed molecule, far too high.", "search": "Each slab was relaxed by DFT from the built lattice, with no search for rebuilt forms, so a lower form may exist."}, "known_errors": ["This sort of step missed our check against measurements. Against 6 measured segregation enthalpies on Si(001) and Ge(001), r²SCAN+rVV10 was off by 0.29 eV on average (53% of their mean size), and too low in 4. On the same structures the error was 0.30 eV (53%) in HSE06-D3(BJ), 0.26 eV (47%) in rev-vdW-DF2, 0.28 eV (51%) in RPBE. Of 9 differences over 0.3 eV between those cases, r²SCAN+rVV10 had the right sign in 8, and was off by 0.39 eV (72%) on average. The references are all one laboratory's, from growth that may not have reached equilibrium, and no compound was checked.", "On our structures, mostly of non-metals, VASP's single points repeated 133 of r²SCAN+rVV10's barriers to 0.008 eV on average (1% of their mean size), and 159 reaction energies to 0.012 eV (1%). A finer k-mesh moved such values by under 0.01 eV on average (under 1%), and by 0.17 eV at most.", "Segregation energies can depend more on the k-mesh than that average, where the dopant gives a carrier. A dopant can also give its carrier to the surface's own states, and its energy then needn't have levelled off by the deep reference's layer.", "Energies are electronic ones, extrapolated to no smearing, with no zero-point, thermal or entropy terms and no spin–orbit coupling. They hold for this slab and coverage, and the slab's size wasn't varied for this case."], "doubts": ["This thin slab has an unscreened field from the crystal's polarisation, which a thick film lacks. It shifts a charged dopant's energy with depth, so these values aren't a thick film's.", "Some of these results are doubtful; see the notes after them."], "values": [{"quantity": "segregation energy to the second atomic layer", "definition": "The neutral slab's energy with the Ca atom there, less that with it in the sixth atomic layer, so it's negative where the shallower site is favoured. There is one Ca atom to 105 Å² of the face, so neither state is the dilute bulk's. Where a layer has several such sites, the lowest counts. A state whose carrier was spread out was also relaxed from the structure and moments of one in which it's trapped.", "eV": {"r²SCAN+rVV10": -0.89, "HSE06-D3(BJ)": -1.24, "rev-vdW-DF2": -0.57, "RPBE": -0.65}, "agreement": "The slab's 3 methods with dispersion agree on the sign, and span 0.67 eV, or 75% of r²SCAN+rVV10's value. RPBE, without dispersion, has the same sign as r²SCAN+rVV10."}, {"quantity": "segregation energy to the fourth atomic layer", "definition": "As for the value before, at this site.", "eV": {"r²SCAN+rVV10": -0.31, "HSE06-D3(BJ)": -0.61, "rev-vdW-DF2": -0.16, "RPBE": -0.16}, "agreement": "The slab's 3 methods with dispersion agree on the sign, and span 0.45 eV, or 145% of r²SCAN+rVV10's value. RPBE, without dispersion, has the same sign as r²SCAN+rVV10."}], "states": {"about": "All of these are r²SCAN+rVV10's, unless a key names another method. An atom's number is its place in the cell, and a bonded neighbour is any atom within about 1.3 times the sum of the covalent radii, which at a saddle can be a mere contact. Atoms' moments are Hirshfeld's. A slab's gap and edges are those of the whole thin slab at its k-points, surface states and underside included, so they aren't the material's own. Those points omit Γ, so they can overstate even the slab's gap, and serve only to compare states. The dipole is the whole cell's, and is positive where its positive end is on top.", "each": [{"state": "Ca in the second atomic layer", "formula": "CaGa₅₉N₆₃H₂₇", "forms_relaxed_by_dft": 2, "bonded_neighbours_Å": {"Ca15": "N1 2.21, N5 2.22, N3 2.22, N27 2.37"}, "bader_charges_e": {"Ca15": 1.5}, "moments_muB": {"cell": 1.0, "N1": 0.75}, "gap_eV": {"r²SCAN+rVV10": 0.83, "HSE06-D3(BJ)": 1.76}, "band_edges_from_the_vacuum_eV": {"r²SCAN+rVV10": {"highest_filled": -4.38, "lowest_empty": -3.55}, "HSE06-D3(BJ)": {"highest_filled": -4.83, "lowest_empty": -3.07}}, "dipole_e_Å": 0.2, "positions_Å": "N1 2.03 -0.33 19.46; N3 -1.25 1.58 19.49; N5 2.00 3.46 19.49; Ca15 0.94 1.56 19.09; N27 0.92 1.58 16.72"}, {"state": "Ca in the fourth atomic layer", "formula": "CaGa₅₉N₆₃H₂₇", "forms_relaxed_by_dft": 2, "bonded_neighbours_Å": {"Ca37": "N49 2.22, N35 2.23, N27 2.23, N25 2.23, N1 2.93"}, "bader_charges_e": {"Ca37": 1.44}, "moments_muB": {"cell": 1.0, "N1": 0.59}, "gap_eV": {"r²SCAN+rVV10": 0.22, "HSE06-D3(BJ)": 0.87}, "band_edges_from_the_vacuum_eV": {"r²SCAN+rVV10": {"highest_filled": -3.94, "lowest_empty": -3.72}, "HSE06-D3(BJ)": {"highest_filled": -4.23, "lowest_empty": -3.36}}, "dipole_e_Å": 0.46, "positions_Å": "N1 1.83 0.00 19.04; N25 3.95 0.00 16.83; N27 0.78 1.83 16.83; N35 0.78 -1.83 16.82; Ca37 1.83 0.00 16.12; N49 1.83 0.00 13.89"}, {"state": "Ca in the sixth atomic layer", "formula": "CaGa₅₉N₆₃H₂₇", "forms_relaxed_by_dft": 3, "bonded_neighbours_Å": {"Ca63": "N51 2.22, N49 2.22, N53 2.22, N75 2.23"}, "bader_charges_e": {"Ca63": 1.45}, "moments_muB": {"cell": 1.0, "N49": 0.14, "N53": 0.12}, "gap_eV": {"r²SCAN+rVV10": 0.03, "HSE06-D3(BJ)": 0.28}, "band_edges_from_the_vacuum_eV": {"HSE06-D3(BJ)": {"highest_filled": -4.71, "lowest_empty": -4.43}}, "dipole_e_Å": 0.25, "positions_Å": "N49 1.99 -0.26 14.23; N51 -1.20 1.59 14.21; N53 1.98 3.43 14.22; Ca63 0.93 1.58 13.59; N75 0.92 1.59 11.36"}]}, "notes_on_the_results": {"doubts": ["In the deep reference the dopant's carrier is spread out, while with the dopant in some shallower sites it's trapped on one other atom. Those values include that trapping, which a hybrid tends to favour.", "The slab is bonded otherwise in the state “Ca in the fourth atomic layer” than in “Ca in the sixth atomic layer” (N1–Ca37 formed), so the energy between them includes that rebuilding."]}, "run_times": ["r²SCAN+rVV10 relaxation in our DFT code, with the learned potential PET-MAD choosing the steps, 7 runs (150 atoms): 636 to 2,338 s each on 16 vCPUs (AMD EPYC, Intel Xeon).", "r²SCAN+rVV10 single point in our DFT code, with a search for lower electronic states, 7 runs (150 atoms): 189 to 1,117 s each on 16 vCPUs (AMD EPYC, Intel Xeon).", "rev-vdW-DF2 single point in our DFT code, with a search for lower electronic states, 3 runs (150 atoms): 203 to 897 s each on 16 vCPUs (AMD EPYC, Intel Xeon).", "RPBE single point in our DFT code, with a search for lower electronic states, 3 runs (150 atoms): 220 to 534 s each on 16 vCPUs (AMD EPYC 9755, Intel Xeon).", "HSE06-D3(BJ) single point in our DFT code, with a search for lower electronic states, 3 runs (150 atoms): 30 to 42 s each on one H100."]}